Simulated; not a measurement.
{"material": "amorphous Si₅₇Ge₄₃ oxide", "family": "silicate glasses and oxynitrides", "design": {"base": "Si", "second": "Ge", "second_percent": 43, "third": null, "third_percent": 0, "fourth": null, "fourth_percent": 0, "nitrogen": 0}, "nominal_atomic_percent": {"Ge": 14.33, "O": 66.67, "Si": 19.0}, "method": "One cell of this glass, which learned potentials quenched from the melt and DFT then relaxed. One cell's values scatter about the glass's. Springs kept the hot anions from pairing. So fast a quench leaves more disorder than a real glass has, and the composition may really crystallise or unmix. VASP then calculated the cells in r²SCAN+rVV10 at one k-point, without spin. A cell counts as relaxed if no force is over 0.15 eV/Å. A learned potential proposes how the ions follow a strain or a field, and directions in which it slides are pinned. That can leave one cell's modulus a fifth too high. The moduli are Voigt's averages, an upper bound. Neighbours are counted within 1.32 times the cation's usual distance to its three nearest anions, and their means are over the cations. The mean bond length averages each kind of bond's median. The formation energy is from the elements' crystals and molecules, whose runs had their own cutoff and k-meshes, with no correction. The electrons' responses are plain r²SCAN's. The spectrum is of independent electrons on a finer mesh, with the empty bands raised by HSE06's shift. Tauc's line is fitted where α is 30,000 to 200,000 per cm, and no gap is given where it ends well below the cells' lowest transitions. The index is at 633 nm, from ε∞ in a finite field, with that spectrum's dispersion.", "check_against_measurements": {"summary": "Against measurements on dense films and bulk glasses of oxides and oxynitrides, this method's mean error, and its root-mean-square error in a change, were: density 1% low and 5% (45 cases); Young's modulus 18% low and 21% (29 cases); index 1% high and 3% (34 cases); dielectric constant κ 3% low and 37% (76 cases); Tauc gap 13% low and 23% (31 cases, and 1 with no value). Over amorphous materials of all sorts, they were 1% high and 2% for 50 bond lengths, and 1% high and 13% for 53 coordination numbers. No formation energy or thermal conductivity was compared.", "properties": {"density": {"bar": "met", "least_change_taken_as_resolved": "12%"}, "Young's modulus": {"bar": "missed, with an error in a change of 21% (23% among films), against a bar of 11% and 64% for predicting no change", "least_change_taken_as_resolved": "26%"}, "refractive index": {"bar": "missed, with an error in a change of 4.1% among films, against a bar of 3.5% and 19% for predicting no change", "least_change_taken_as_resolved": "7%"}, "dielectric constant κ": {"bar": "missed, with an error in a change of 37% (45% among films), against a bar of 15% and 90% for predicting no change", "least_change_taken_as_resolved": "57%"}, "Tauc gap": {"bar": "missed, with an error in a change of 23%, against a bar of 9% and 39% for predicting no change", "least_change_taken_as_resolved": "26%"}, "mean bond length": {"bar": "missed, with an error in a change of 2.7% among films, against a bar of 2% and 22% for predicting no change", "least_change_taken_as_resolved": "4%"}, "mean coordination number": {"bar": "missed, with an error in a change of 13% (15% among films), against a bar of 10% and 69% for predicting no change", "least_change_taken_as_resolved": "17%"}}}, "atoms_in_the_cell": {"Ge": 14, "O": 66, "Si": 19}, "density_g_per_cm3": 2.973, "youngs_modulus_gpa": 70.392, "mean_coordination": 4.03, "mean_bond_length_angstrom": 1.674, "formation_energy_ev_per_atom": -2.46, "static_dielectric_constant": 4.725, "refractive_index": 1.554, "tauc_gap_ev": 5.662, "bulk_modulus_gpa": 39.191, "shear_modulus_gpa": 29.314, "electronic_dielectric_constant": 2.381, "hse06_gap_between_levels_at_gamma_ev": 5.676, "failures": [], "structure_from_the_learned_potential": {"cubic_cell_side_angstrom": 11.378, "positions_angstrom": {"Ge": [[8.705, 4.653, 9.369], [1.04, 7.921, 11.144], [3.191, 6.562, 1.872], [0.694, 1.602, 4.776], [7.226, 8.461, 9.308], [0.38, 4.615, 5.936], [4.802, 11.26, 4.561], [10.131, 10.44, 4.528], [7.459, 0.639, 4.115], [10.222, 7.409, 8.974], [4.262, 4.707, 6.588], [7.158, 3.45, 0.246], [3.303, 1.733, 6.476], [7.25, 10.16, 6.752]], "O": [[8.299, 4.318, 5.673], [7.318, 11.231, 0.42], [9.416, 4.469, 3.349], [3.883, 10.428, 5.898], [4.491, 9.927, 3.444], [10.331, 2.43, 2.07], [10.298, 9.307, 5.821], [8.476, 2.035, 4.002], [10.093, 3.654, 9.717], [6.516, 6.905, 9.0], [4.035, 1.063, 7.9], [4.206, 7.705, 9.871], [10.911, 0.087, 1.213], [1.207, 2.023, 0.631], [7.864, 4.892, 10.893], [4.088, 5.683, 5.153], [1.108, 1.226, 3.111], [9.142, 9.468, 1.131], [10.66, 0.626, 5.085], [7.809, 2.198, 10.618], [10.781, 10.507, 8.174], [0.107, 3.941, 7.503], [11.359, 7.954, 7.784], [10.237, 1.65, 8.09], [7.741, 3.203, 1.84], [2.905, 3.718, 10.908], [6.674, 9.219, 2.106], [3.062, 3.455, 6.759], [1.057, 2.434, 9.436], [3.984, 5.05, 1.547], [8.311, 6.666, 4.362], [0.4, 9.02, 0.914], [8.481, 10.62, 3.962], [7.503, 4.187, 8.189], [1.375, 9.825, 6.506], [4.418, 7.791, 1.98], [5.924, 7.789, 4.188], [7.0, 8.768, 10.99], [4.293, 5.759, 7.982], [6.426, 11.268, 5.602], [4.955, 5.343, 10.463], [2.102, 6.789, 0.531], [5.438, 3.218, 0.364], [3.98, 10.317, 9.55], [8.544, 0.063, 9.479], [8.938, 8.604, 9.016], [1.84, 8.851, 9.913], [11.061, 7.052, 10.457], [0.438, 3.333, 4.746], [7.611, 8.664, 5.979], [5.759, 3.828, 6.399], [6.711, 6.237, 6.347], [3.222, 1.223, 10.408], [1.667, 1.194, 6.161], [5.955, 0.687, 3.314], [5.844, 0.723, 9.763], [2.264, 6.349, 3.331], [2.833, 8.055, 5.188], [1.679, 5.763, 5.929], [6.495, 9.696, 8.258], [10.497, 5.701, 5.432], [8.598, 11.255, 6.924], [4.144, 1.481, 4.966], [10.916, 9.716, 3.173], [9.375, 5.994, 8.481], [3.306, 8.598, 7.678]], "Si": [[9.132, 5.306, 4.686], [4.982, 6.416, 9.283], [7.098, 7.341, 5.205], [3.317, 8.894, 9.254], [2.084, 2.339, 10.69], [2.87, 9.245, 6.272], [7.111, 4.674, 6.69], [7.337, 0.676, 10.395], [10.637, 9.914, 1.586], [2.694, 6.48, 4.887], [9.558, 0.194, 8.212], [11.087, 2.906, 8.674], [5.381, 8.683, 2.928], [11.31, 9.419, 7.082], [0.212, 1.454, 1.758], [7.555, 9.675, 0.836], [4.275, 4.33, 0.129], [4.274, 0.511, 9.4], [9.012, 3.013, 2.796]]}}, "structure_relaxed_by_dft": {"cubic_cell_side_angstrom": 11.334, "positions_angstrom": {"Ge": [[8.659, 4.624, 9.341], [1.023, 7.87, 11.091], [3.154, 6.524, 1.858], [0.684, 1.581, 4.795], [7.194, 8.433, 9.256], [0.389, 4.618, 5.924], [4.773, 11.261, 4.513], [10.071, 10.373, 4.524], [7.435, 0.672, 4.112], [10.174, 7.371, 8.91], [4.249, 4.684, 6.534], [7.144, 3.431, 0.27], [3.28, 1.726, 6.465], [7.201, 10.15, 6.731]], "O": [[8.305, 4.329, 5.673], [7.33, 11.187, 0.442], [9.382, 4.492, 3.327], [3.885, 10.402, 5.864], [4.452, 9.935, 3.39], [10.326, 2.427, 2.105], [10.207, 9.234, 5.819], [8.476, 2.059, 4.046], [10.064, 3.649, 9.704], [6.5, 6.866, 8.952], [4.074, 1.089, 7.87], [4.189, 7.67, 9.823], [10.857, 0.073, 1.246], [1.218, 1.987, 0.646], [7.838, 4.884, 10.879], [4.076, 5.638, 5.082], [1.125, 1.19, 3.137], [9.123, 9.389, 1.136], [10.608, 0.599, 5.098], [7.799, 2.197, 10.573], [10.767, 10.467, 8.131], [0.109, 3.969, 7.498], [0.009, 7.902, 7.743], [10.207, 1.66, 8.048], [7.725, 3.147, 1.858], [2.89, 3.709, 10.893], [6.642, 9.165, 2.1], [3.029, 3.453, 6.728], [1.067, 2.426, 9.405], [4.0, 5.039, 1.555], [8.261, 6.669, 4.342], [0.44, 8.981, 0.925], [8.436, 10.592, 3.919], [7.442, 4.158, 8.171], [1.356, 9.768, 6.403], [4.35, 7.783, 1.961], [5.847, 7.77, 4.173], [6.987, 8.729, 10.943], [4.268, 5.729, 7.935], [6.392, 11.28, 5.584], [4.948, 5.301, 10.415], [2.08, 6.713, 0.497], [5.424, 3.186, 0.385], [3.948, 10.276, 9.494], [8.54, 0.049, 9.449], [8.901, 8.584, 8.924], [1.814, 8.804, 9.856], [10.976, 7.027, 10.421], [0.426, 3.316, 4.75], [7.535, 8.649, 5.954], [5.741, 3.786, 6.342], [6.65, 6.205, 6.31], [3.234, 1.223, 10.374], [1.634, 1.183, 6.206], [5.94, 0.737, 3.284], [5.848, 0.697, 9.74], [2.209, 6.3, 3.306], [2.867, 8.029, 5.114], [1.694, 5.764, 5.93], [6.434, 9.675, 8.231], [10.483, 5.727, 5.401], [8.569, 11.226, 6.889], [4.059, 1.501, 4.913], [10.881, 9.634, 3.188], [9.314, 5.959, 8.424], [3.277, 8.555, 7.622]], "Si": [[9.11, 5.328, 4.668], [4.966, 6.378, 9.238], [7.031, 7.325, 5.179], [3.294, 8.852, 9.199], [2.086, 2.323, 10.662], [2.867, 9.212, 6.21], [7.081, 4.648, 6.662], [7.34, 0.668, 10.368], [10.61, 9.847, 1.601], [2.686, 6.453, 4.847], [9.542, 0.197, 8.173], [11.055, 2.908, 8.65], [5.327, 8.666, 2.907], [11.27, 9.365, 7.037], [0.23, 1.429, 1.783], [7.54, 9.622, 0.846], [4.272, 4.305, 0.141], [4.281, 0.506, 9.366], [9.004, 3.015, 2.816]]}}, "run_times": ["melt and quench on the learned potential PET-MAD-S 1.6 (with VASP's single points, to correct its pressure), 6 runs (99 to 102 atoms): 5,716 to 10,132 s each on 4 vCPUs (AMD EPYC, Intel Xeon).", "r²SCAN+rVV10 relaxation in VASP, 6 runs (99 to 102 atoms): 743 to 1,730 s each on 16 vCPUs (AMD EPYC, Intel Xeon).", "r²SCAN response to a field in VASP, 4 runs (99 to 102 atoms): 1,132 to 2,734 s each on 16 vCPUs (AMD EPYC, Intel Xeon).", "r²SCAN response to a field in VASP (again, by damped steps, as the Born charges had missed their sum rule), 2 runs (99 atoms): 1,848 to 2,620 s each on 16 vCPUs (AMD EPYC, Intel Xeon).", "r²SCAN+rVV10 force constants in VASP, 4 runs (99 to 102 atoms): 1,368 to 1,803 s each on 16 vCPUs (AMD EPYC, Intel Xeon).", "r²SCAN+rVV10 elastic constants in VASP, 6 runs (99 to 102 atoms): 1,894 to 3,106 s each on 16 vCPUs (AMD EPYC, Intel Xeon).", "HSE06 levels in VASP, 4 runs (99 to 102 atoms): 205 to 400 s each on 16 vCPUs (AMD EPYC).", "r²SCAN optical spectrum in VASP, 4 runs (99 to 102 atoms): 648 to 1,313 s each on 16 vCPUs (AMD EPYC, Intel Xeon)."]}